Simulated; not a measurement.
{"reaction": "BH2F → BHF + H", "what": "Loss of H from fluoroborane as a radical, in the gas", "about": "Each species is calculated as one uncharged molecule in vacuum, in its lowest form found, whatever its form in a real solid, liquid or vapour. Molecules are chosen to fill series, and some have never been made.", "series": ["Loss of H from MH2F as a radical, in the gas", "Loss of X from BFX2 as a radical, in the gas", "Loss of H from BH2Z as a radical, in the gas", "Loss of H from BHₙF₃₋ₙ as a radical, in the gas"], "method": {"program": "The DFT code, in Gaussian basis sets, with all electrons and scalar relativity (X2C).", "structures": "Shapes, conformers and spins were searched with the learned potential OrbMol-v2. The lowest few of each spin were then relaxed in PBE0-D3(BJ), which also gave the harmonic vibrations. That used x2c-TZVPPall on C and H, and the energies' basis on other atoms.", "energies": "Single points on those structures, each with a search for lower electronic states, in x2c-TZVPPall (quadruple zeta from K on) with added diffuse functions, and with no counterpoise correction. Open shells are unrestricted, and so is a singlet where that lowers it. Each species has the spin that is lowest in ωB97M-V, which is the main method. ωB97M(2) is a double hybrid.", "CCSD(T)": "On restricted Hartree–Fock orbitals, in x2c-TZVPPall, plus MP2's change on going to x2c-QZVPPall with added diffuse functions. Hf to Hg instead have cc-pwCVTZ-PP and cc-pwCVQZ-PP, with core potentials. The valence is correlated, with any shells just under it, and the rest is frozen. It isn't extrapolated to a complete basis.", "thermal_terms": "An ideal gas at 1 bar, of rigid rotors with PBE0-D3(BJ)'s unscaled harmonic vibrations. The entropy of modes under about 100 cm⁻¹ is damped by Grimme's formula. Only one conformer counts, so entropies and free energies of floppy molecules are rough. All the methods share these terms, and the spin–orbit shift.", "charges_and_bond_orders": "Intrinsic charges and spin populations come from the DFT code's own form of intrinsic atomic orbitals, and bond orders are Wiberg–Mayer indices in similar orbitals.", "spin_orbit_coupling": "Only degenerate radicals' first-order lowering is counted, from their PBE0 orbitals, or for a free atom from the DFT code's built-in PBE atom."}, "check_against_measurements": "This reaction counts as unchecked, as the check had too few cases like it. On 36 measured main-group bond enthalpies (nearly all to H, halogens or alkyls, and none of them to Ga or In), ωB97M-V is off by a mean of 10 kJ/mol (3.1%), and passes the marks that were set beforehand.", "check_of_the_search": "Of 139 random reactions that were searched again, with 2.5 times the effort and other random starts, 0 of 263 species and 2 of 32 saddles came out over 4 kJ/mol lower. The largest fall in a barrier was 41 kJ/mol (13%). The reaction enthalpies moved by a mean of 0.1 kJ/mol (0.04%). That leaves out 1 whose repeat hadn't ended.", "products_less_reactants": {"enthalpy_at_298_K_kJ_per_mol": {"ωB97M-V": 441.2, "PBE0-D3(BJ)": 419.6, "r²SCAN-D4": 416.4, "ωB97M(2)": 438.6, "CCSD(T)": 438.0}, "agreement": "The 5 values agree on its sign. They span 25 kJ/mol, or 6% of ωB97M-V's.", "its_parts_kJ_per_mol": {"ωB97M-V electronic energy": 465.1, "spin–orbit shift": 0.0, "PBE0-D3(BJ) zero-point energy": -30.0, "heating to 298 K": 6.1}, "PBE0-D3(BJ)_entropy_at_298_K_J_per_mol_K": 120, "ωB97M-V_Gibbs_energy_at_1_bar_kJ_per_mol": {"298 K": 405, "500 K": 380, "700 K": 354}, "D3(BJ)_dispersion's_part_of_PBE0's_value_kJ_per_mol": 0.6}, "the_broken_bond_in_PBE0-D3(BJ)": {"ligand": "H", "distances_Å": {"B–H": 1.197}, "bond_order": 0.97, "relaxed_force_constant_N_per_m": 375, "ligand's_intrinsic_charge_e": -0.01, "ligand's_Bader_charge_e": -0.63, "electronic_energy_to_part_the_unrelaxed_fragments_kJ_per_mol": 444, "their_relaxation_afterwards_kJ_per_mol": {"the rest": -1, "the ligand": 0}}, "ceilings_on_the_rate": {"method": "A rough ceiling, as no path was searched: the equilibrium constant, times the rate at which the two products would rejoin if every collision of hard spheres 5 Å across did so, and at most kT/h. A barrier to rejoining, a change of spin or the need to line up makes the real rate lower, perhaps by powers of ten. It's the forward rate alone, in the high-pressure limit, so a small molecule at a reactor's pressure can be far slower, and a surface far faster. The rates aren't checked against measurements, and an error of 10 kJ/mol changes one 8-fold at 300 °C. The methods share their entropies, whose error can be tenfold too, and isn't in the spread.", "200 °C": {"log10_of_the_rate_per_s": {"ωB97M-V": -31.8, "PBE0-D3(BJ)": -29.4, "r²SCAN-D4": -29.0, "ωB97M(2)": -31.5, "CCSD(T)": -31.4}, "spread_across_methods_in_powers_of_ten": 2.7, "in_ωB97M-V": {"set_by": "the products' parting", "ΔH_kJ_per_mol": 444, "log10_of_the_prefactor_of_exp(−ΔH/RT)_per_s": 17.3}}, "300 °C": {"log10_of_the_rate_per_s": {"ωB97M-V": -23.2, "PBE0-D3(BJ)": -21.3, "r²SCAN-D4": -21.0, "ωB97M(2)": -23.0, "CCSD(T)": -22.9}, "spread_across_methods_in_powers_of_ten": 2.3, "in_ωB97M-V": {"set_by": "the products' parting", "ΔH_kJ_per_mol": 445, "log10_of_the_prefactor_of_exp(−ΔH/RT)_per_s": 17.3}}, "400 °C": {"log10_of_the_rate_per_s": {"ωB97M-V": -17.2, "PBE0-D3(BJ)": -15.6, "r²SCAN-D4": -15.3, "ωB97M(2)": -17.0, "CCSD(T)": -17.0}, "spread_across_methods_in_powers_of_ten": 1.9, "in_ωB97M-V": {"set_by": "the products' parting", "ΔH_kJ_per_mol": 446, "log10_of_the_prefactor_of_exp(−ΔH/RT)_per_s": 17.4}}}, "species": [{"species": "BH2F", "name": "fluoroborane", "formula": "H2BF", "spin": "singlet", "starts_relaxed": {"by the learned potential": 16, "by DFT, until clearly higher": 3}, "in_PBE0-D3(BJ)": {"bonds_to_the_centre": [{"ligand": "H", "count": 2, "distances_Å": {"B–H": 1.197}, "bond_order": 0.97, "relaxed_force_constant_N_per_m": 375, "ligand's_intrinsic_charge_e": -0.01}, {"ligand": "F", "count": 1, "distances_Å": {"B–F": 1.317}, "bond_order": 1.07, "relaxed_force_constant_N_per_m": 700, "ligand's_intrinsic_charge_e": -0.33}], "angles_degrees": {"F–B–H": [118], "H–B–H": [124]}, "centre's_charge_e": {"intrinsic": 0.34, "Bader": 2.1}, "dipole_moment_D": 0.75, "highest_filled_level_eV": -9.34, "orbital_gap_eV": 8.09, "zero_point_energy_kJ_per_mol": 59.1, "entropy_at_298_K_J_per_mol_K": 223, "strongest_harmonic_infrared_bands_[cm⁻¹,km/mol]": [[1015, 52], [1078, 67], [1358, 176], [2573, 71], [2678, 174]], "atoms_Å": "B 0.000 0.000 0.000; H 0.313 -0.759 -0.870; H -0.028 1.190 -0.119; F -0.337 -0.509 1.167"}}, {"species": "BHF", "name": "fluorohydridoboron", "formula": "HBF", "spin": "doublet", "⟨S²⟩_in_ωB97M-V": 0.751, "starts_relaxed": {"by the learned potential": 8, "by DFT, until clearly higher": 3}, "in_PBE0-D3(BJ)": {"bonds_to_the_centre": [{"ligand": "H", "count": 1, "distances_Å": {"B–H": 1.206}, "bond_order": 0.97, "relaxed_force_constant_N_per_m": 348, "ligand's_intrinsic_charge_e": 0.01}, {"ligand": "F", "count": 1, "distances_Å": {"B–F": 1.301}, "bond_order": 1.15, "relaxed_force_constant_N_per_m": 738, "ligand's_intrinsic_charge_e": -0.3}], "angles_degrees": {"F–B–H": [121]}, "centre's_charge_e": {"intrinsic": 0.3, "Bader": 1.45}, "centre's_intrinsic_spin_population": 0.9, "dipole_moment_D": 0.61, "highest_filled_level_eV": -6.24, "orbital_gap_eV": 4.69, "zero_point_energy_kJ_per_mol": 29.1, "entropy_at_298_K_J_per_mol_K": 228, "strongest_harmonic_infrared_bands_[cm⁻¹,km/mol]": [[995, 40], [1344, 176], [2532, 98]], "atoms_Å": "B 0.000 0.000 0.000; H -1.146 -0.276 0.254; F 0.684 -0.700 -0.857"}}, {"species": "H", "name": "hydrogen atom", "formula": "H", "smiles": "[H]", "spin": "doublet", "⟨S²⟩_in_ωB97M-V": 0.75}], "run_times": ["search over shapes, conformers and spins, with the learned potential OrbMol-v2, 2 runs (3 to 4 atoms): 8 to 12 s each on 4 vCPUs (AMD EPYC).", "PBE0-D3(BJ) relaxations and vibrations, in the DFT code, 3 runs (1 to 4 atoms): 4 to 28 s each on 4 vCPUs (AMD EPYC, Intel Xeon).", "single points in four functionals, with PBE0's charges and bond orders, in the DFT code, 3 runs (1 to 4 atoms): 7 to 24 s each on 4 vCPUs (AMD EPYC, Intel Xeon).", "CCSD(T) in a triple-zeta basis, and MP2 in a quadruple-zeta one, in the DFT code, 3 runs (1 to 4 atoms): 2 to 8 s each on 4 vCPUs (AMD EPYC).", "PBE0-D3(BJ) single points of the two unrelaxed fragments, in the DFT code (3 atoms): 8 s on 4 vCPUs (AMD EPYC)."]}